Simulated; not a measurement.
{"formula": "Fe2Pt4Cu3", "space_group": "C2/m", "property": "relaxed structure and formation energy", "method": {"name": "r²SCAN", "program": "our DFT code", "known_error": "On magnetic metals in our tests, it missed measured formation enthalpies by 0.08 eV per atom and volumes by 2% on average. Its competing phases and elements may have used any of our builds. Put on one zero, their energies agreed within 0.13 meV per atom in nine of ten, but about one magnetic run in fifty ended in another state."}, "notes": ["A learned potential took the relaxation's first steps, and DFT finished it. No distortion of lower symmetry was looked for, except any that an order of spins or orbitals brings, so the crystal may be unstable against one.", "The values with spin–orbit coupling rest on a further run, with no atom moved and the spins started along c. All the others leave it out. In our tests on six compounds, our DFT code and VASP differed by 0.01 eV per atom on average in the coupling's effect on the formation energy.", "The hull is built from a list of measured and predicted phases of these elements, in the same method. Most of those were relaxed by a learned potential and then loosely by DFT, which in a few left the potential's cell as it was.", "In our tests the cohesive energies of 22 transition metals missed by 0.4 eV per atom on average, and a compound carries its elements' errors in proportion.", "The states at the Fermi level are averaged over about 0.1 eV.", "A label such as Pt1 counts that element's sites, in the structure's order.", "The formation energy is relative to ferromagnetic bcc Fe, fcc Pt and fcc Cu.", "Our list of phases has no other structure of this formula, so none was compared.", "r²SCAN puts the magnetic metals Cr, Fe and Co too low in energy beside many of their compounds, so one that has been made can seem unstable, most of all where that element is among its competing phases. In our tests, the formation energies of CoSb, Co₂P, Zr₂Co, HfCo₂, FeGe, FeSi and Cr₃Si lay about 0.1 to 0.2 eV per atom above measured ones, but those of Pt's alloys with Cr or Fe (CrPt₃, FePt, FePt₃ and Fe₃Pt) lay about as far below.", "r²SCAN can give a metal moments that are too large, or that the real one lacks, and can choose the wrong order."], "values": {"formation_energy_eV_per_atom": -0.249, "energy_above_hull_meV_per_atom": 43, "cohesive_energy_eV_per_atom": 5.11, "band_gap_eV": 0.0, "states_at_fermi_level_per_eV_per_atom": 0.4, "unenhanced_sommerfeld_coefficient_mJ_per_K2_per_mol_of_atoms": 0.94, "density_g_per_cm3": 14.81, "volume_Å3_per_atom": 13.49, "magnetic_order": "ferromagnetic", "kind_of_order_is_decided_in_this_method": true, "net_moment_μB_per_formula_unit": 7.72, "formation_energy_with_spin_orbit_eV_per_atom": -0.234, "band_gap_with_spin_orbit_eV": 0.0, "states_at_fermi_level_with_spin_orbit_per_eV_per_atom": 0.41, "dimensions_of_bonding": 3, "is_polar": false, "nearest_neighbours_Å": {"Cu–Cu": 2.58, "Fe–Cu": 2.59, "Fe–Pt": 2.6, "Pt–Cu": 2.6}, "neighbours": {"Fe": "5 Cu (1 at 2.59, 2 at 2.75 and 2 at 2.76 Å) and 7 Pt at 2.60 to 2.69 Å [cuboctahedron]", "Pt1": "3 Fe (2 at 2.60 and 1 at 2.69 Å), 6 Cu at 2.60 to 2.70 Å and 3 Pt (1 at 2.70 and 2 at 2.75 Å) [cuboctahedron]", "Pt2": "4 Fe (2 at 2.63, 1 at 2.66 and 1 at 2.67 Å), 4 Cu (2 at 2.64, 1 at 2.65 and 1 at 2.69 Å) and 4 Pt at 2.75 Å [cuboctahedron]", "Cu1": "8 Pt (2 at 2.63, 4 at 2.64 and 2 at 2.65 Å) and 4 Fe at 2.75 Å [cuboctahedron]", "Cu2": "3 Cu (1 at 2.58 and 2 at 2.63 Å), 3 Fe (1 at 2.59 and 2 at 2.76 Å) and 6 Pt at 2.60 to 2.70 Å [cuboctahedron]"}, "shortest_distances_of_other_pairs_Å": {"Fe–Fe": 3.86}, "lowest_mixture_of_other_formulas": [{"formula": "FePt2Cu", "space_group": "I4/mmm", "share_of_atoms": 0.847, "formation_energy_eV_per_atom": -0.327, "structure_is_from": "OQMD"}, {"formula": "PtCu7", "space_group": "Fm-3m", "share_of_atoms": 0.139, "formation_energy_eV_per_atom": -0.088, "structure_is_from": "Alexandria"}, {"formula": "Fe3Pt", "space_group": "Pm-3n", "share_of_atoms": 0.014, "formation_energy_eV_per_atom": -0.207, "structure_is_from": "Alexandria"}], "energy_above_that_mixture_meV_per_atom": 43}, "structure": {"cell": {"a": 8.174, "b": 3.862, "c": 7.95, "beta": 104.66}, "sites": [["Fe", "4i", 0.3298, 0, 0.7758], ["Pt", "4i", 0.0091, 0, 0.3328], ["Pt", "4i", 0.3344, 0, 0.1127], ["Cu", "2a", 0, 0, 0], ["Cu", "4i", 0.3368, 0, 0.4513]], "relaxed_in": "r²SCAN", "before_relaxation": {"source": "a calculated one from the Alexandria database", "space_group": "C2/m", "cell": {"a": 8.307, "b": 3.869, "c": 8.033, "beta": 105.46}, "sites": [["Fe", "4i", 0.3299, 0, 0.7751], ["Pt", "4i", 0.0086, 0, 0.3333], ["Pt", "4i", 0.3346, 0, 0.1121], ["Cu", "2a", 0, 0, 0], ["Cu", "4i", 0.335, 0, 0.4487]]}}, "notes_on_the_results": {"notes": ["The Fe₃Pt in the mixture lies 52 meV per atom below a measured form, which is in space group Pm-3m (COD 1523353)."]}, "run_times": {"relaxation_and_ground_state": ["The learned potential PET-OMat, first guess at the structure, which DFT may not use (9 atoms): 6 s on 4 vCPUs (AMD EPYC).", "Our DFT code, r²SCAN single point, 2 runs (9 atoms): 12 s (72 k-points, spin-polarised) and 14 s (288 k-points, light settings) on 4 vCPUs (AMD EPYC).", "Our DFT code, r²SCAN single point, 20 runs (spin-polarised): from 9 s (9 atoms, 288 k-points, light settings) to 1.8 min (36 atoms, 128 k-points, light settings) on 16 vCPUs (AMD EPYC), summing to 7.8 min.", "Our DFT code, r²SCAN relaxation, 4 runs (spin-polarised): from 21 s (9 atoms, 300 k-points, 6 steps) to 37 s (18 atoms, 160 k-points, 5 steps) on 16 vCPUs (AMD EPYC), summing to 1.9 min.", "Our DFT code, r²SCAN single point with band energies, 2 runs (9 atoms, 768 k-points, spin-polarised): 31 s (bands at 267 k-points) and 35 s (bands at 266 k-points) on 16 vCPUs (AMD EPYC).", "Our DFT code, r²SCAN single point with density of states (9 atoms, 192 k-points, 1,536-point k-mesh for the density of states, spin-polarised): 18 s on 16 vCPUs (AMD EPYC).", "Our DFT code, r²SCAN+SOC single point with density of states (9 atoms, 192 k-points, 1,536-point k-mesh for the density of states): 72 s on 16 vCPUs (AMD EPYC).", "Together these used 3.3 vCPU-hours."]}}